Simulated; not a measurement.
{"formula": "Sc4Ru2In5", "space_group": "P2/m", "property": "electric field gradients and quadrupole couplings", "method": {"name": "r²SCAN", "program": "dft", "known_error": "In our tests on 74 crystals, 83 quadrupole couplings of various elements lay typically 10% from the measured ones, and within 25% four times in five, though small ones can be far off."}, "notes": ["The gradients are for atoms at rest. Vzz is the tensor's principal value of largest size. A coupling is the size of eQVzz/h, for the isotope's tabulated quadrupole moment Q (Stone, IAEA, INDC(NDS)-0833, 2021). A site's number counts its element's sites in the structure's order.", "Spin–orbit coupling is left out, which can move the gradients at and beside In. In our tests it moved some heavy elements' by next to nothing, and Bi's in Bi₂Se₃ by over half."], "caution": "Some of these results are doubtful; see the notes after them.", "values": {"sites": {"Sc1": {"Vzz_1e21_V_per_m2": -1.85, "asymmetry": 0.28, "isotope": "45Sc", "quadrupole_coupling_size_MHz": 9.86, "highest_NQR_line_MHz": 2.1}, "Sc2": {"Vzz_1e21_V_per_m2": 2.84, "asymmetry": 0.06, "isotope": "45Sc", "quadrupole_coupling_size_MHz": 15.1, "highest_NQR_line_MHz": 3.24}, "Ru": {"Vzz_1e21_V_per_m2": -7.86, "asymmetry": 0.59, "isotope": "101Ru", "quadrupole_coupling_size_MHz": 87.4, "highest_NQR_line_MHz": 24.7}, "In1": {"Vzz_1e21_V_per_m2": -12.4, "asymmetry": 0.22, "Vzz_axis": "at 55° to its shortest bond (to In)", "isotope": "115In", "quadrupole_coupling_size_MHz": 232, "highest_NQR_line_MHz": 38.5}, "In2": {"Vzz_1e21_V_per_m2": -15.1, "asymmetry": 0.19, "Vzz_axis": "along a (towards a neighbouring Ru)", "isotope": "115In", "quadrupole_coupling_size_MHz": 282, "highest_NQR_line_MHz": 46.9}, "In3": {"Vzz_1e21_V_per_m2": -13.1, "asymmetry": 0.03, "Vzz_axis": "at 17° to its shortest bond (to Ru)", "isotope": "115In", "quadrupole_coupling_size_MHz": 244, "highest_NQR_line_MHz": 40.6}}}, "structure": {"cell": {"a": 7.574, "b": 3.277, "c": 9.409, "beta": 95.28}, "sites": [["Sc", "2m", 0.2991, 0, 0.5576], ["Sc", "2m", 0.3229, 0, 0.1476], ["Ru", "2n", 0.4168, 0.5, 0.3537], ["In", "1b", 0, 0.5, 0], ["In", "2n", 0.0446, 0.5, 0.333], ["In", "2n", 0.3285, 0.5, 0.8476]], "relaxed_in": "r²SCAN", "starting_structure": "a calculated one from the Open Quantum Materials Database"}, "ground_state": {"method": "r²SCAN", "program": "dft", "energy_above_hull_meV_per_atom": 32, "magnetic_order": "none"}, "notes_on_the_results": {"notes": ["By Löwdin's projections, In1's p orbital along the axis of Vzz holds 0.88 electrons, and the two across it 0.66 each on average; In2's p orbital along the axis of Vzz holds 0.88 electrons, and the two across it 0.69 each on average; In3's p orbital along the axis of Vzz holds 0.87 electrons, and the two across it 0.71 each on average. These counts move charge from anions to cations, so they compare only between sites with like neighbours, and to about 0.03 electron. In our tests such counts followed large changes of a gradient, but not always those of about 10%.", "At Sc1, Sc2 and Ru, a coarser mesh of k-points may change the gradient by up to a quarter, or by 0.04 × 10²¹ V/m² where it is small."]}, "run_times": {"this_property": ["r²SCAN single point with electric field gradients, 2 runs (11 atoms): 15 s (400 k-points) and 20 s (780 k-points) on 16 vCPUs (AMD EPYC).", "r²SCAN single point (11 atoms, 378 k-points): 21 s on 16 vCPUs (AMD EPYC).", "Together these used 15 vCPU-minutes."]}}